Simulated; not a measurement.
{"formula": "C5H7NO3", "space_group": "Fdd2", "property": "relaxed structure and formation energy", "method": {"name": "r²SCAN+rVV10", "program": "dft", "known_error": "On molecular and organic crystals with hydrogen in our tests, none with a Hubbard U, it put 14 formation energies 0.1 eV per atom below their measured enthalpies, and made volumes 5% too small, on average. Its competing phases and elements may have used any of our builds. Put on one zero, their energies agreed within 0.13 meV per atom in nine of ten, but about one magnetic run in fifty ended in another state."}, "notes": ["The hull is built from a list of measured and predicted phases of these elements, in the same method. Most of those were relaxed by a learned potential and then loosely by DFT, which in a few left the potential's cell as it was.", "The formation energy leaves out zero-point energy, which matters with so much hydrogen, and in our tests those of compounds rich in N–H bonds lay 0.06 to 0.19 eV per atom below their measured enthalpies.", "The cohesive energy is relative to free atoms, and not to free molecules.", "An organic compound can lie far above the hull and still keep, since its bonds change only over high barriers.", "The groups are judged by their atoms' distances, and leave out bonds to metals.", "A label such as C1 counts that element's sites, in the structure's order.", "The formation energy is relative to graphite, H₂ molecules, O₂ molecules and N₂ molecules.", "In a crystal of molecules, the gap in r²SCAN+rVV10 was typically 35 to 45% narrower than by G₀W₀ in our tests."], "structure": {"cell": {"a": 18.222, "b": 18.14, "c": 6.859}, "sites": [["C", "16b", 0.0488, 0.1747, 0], ["C", "16b", 0.0684, 0.3596, 0.6395], ["C", "16b", 0.0761, 0.4456, 0.1332], ["C", "16b", 0.1135, 0.4277, 0.6689], ["C", "16b", 0.1211, 0.1484, 0.9321], ["H", "16b", 0.0203, 0.0694, 0.0725], ["H", "16b", 0.0231, 0.4262, 0.0831], ["H", "16b", 0.038, 0.2077, 0.4931], ["H", "16b", 0.064, 0.3302, 0.7792], ["H", "16b", 0.0853, 0.5045, 0.1425], ["H", "16b", 0.098, 0.3226, 0.5411], ["H", "16b", 0.1201, 0.3393, 0.175], ["O", "16b", 0.0323, 0.2415, 1.0003], ["O", "16b", 0.0696, 0.1622, 0.4775], ["O", "16b", 0.0902, 0.4899, 0.6416], ["N", "16b", 0.0028, 0.1225, 0.0621]], "relaxed_in": "r²SCAN+rVV10", "before_relaxation": {"source": "a measured one from the Crystallography Open Database", "space_group": "Fdd2", "cell": {"a": 18.212, "b": 18.318, "c": 7.533}, "sites": [["C", "16b", 0.0478, 0.174, 0], ["C", "16b", 0.0676, 0.3585, 0.6417], ["C", "16b", 0.0786, 0.4424, 0.1347], ["C", "16b", 0.1123, 0.4263, 0.6685], ["C", "16b", 0.1205, 0.1477, 0.9372], ["H", "16b", 0.0188, 0.0772, 0.0819], ["H", "16b", 0.0336, 0.4244, 0.096], ["H", "16b", 0.0475, 0.1988, 0.4863], ["H", "16b", 0.0619, 0.3334, 0.7543], ["H", "16b", 0.087, 0.4925, 0.1357], ["H", "16b", 0.0931, 0.326, 0.5607], ["H", "16b", 0.1202, 0.3478, 0.1853], ["O", "16b", 0.03, 0.239, 0.9894], ["O", "16b", 0.0712, 0.161, 0.4763], ["O", "16b", 0.0901, 0.4872, 0.6411], ["N", "16b", 0.0039, 0.1238, 0.0704]]}}, "values": {"formation_energy_eV_per_atom": -0.462, "energy_above_hull_meV_per_atom": 192, "cohesive_energy_eV_per_atom": 4.73, "band_gap_eV": 3.98, "gap_is_direct": false, "least_direct_gap_eV": 4.03, "density_g_per_cm3": 1.51, "volume_Å3_per_atom": 8.86, "magnetic_order": "none", "covalent_groups_of_non_metals_per_formula_unit": {"C5H7NO3": 1}, "dimensions_of_bonding": 0, "is_polar": true, "nearest_neighbours_Å": {"H–O": 1.01, "H–N": 1.02, "C–H": 1.08, "C–O": 1.22}, "neighbours": {"C1": "1 O at 1.25 Å, 1 N at 1.34 Å and 1 C at 1.48 Å", "C2": "2 H at 1.09 and 1.10 Å (106° apart), 1 N at 1.44 Å and 1 C at 1.50 Å (N–C–C 111°)", "C3": "2 H at 1.08 Å (118° apart) and 1 C at 1.33 Å", "C4": "2 O at 1.22 and 1.31 Å (125° apart) and 1 C at 1.50 Å", "C5": "1 H at 1.09 Å and 2 C at 1.33 and 1.48 Å (C–C–C 121°)", "H1": "1 N at 1.02 Å, facing 1 O at 1.98 Å (N–H···O 155°)", "H2, H4, H5, H6 and H7": "1 C at 1.08 to 1.10 Å", "H3": "1 O at 1.01 Å, facing 1 O at 1.58 Å (O–H···O 160°)", "O1 and O3": "1 C at 1.22 to 1.25 Å", "O2": "1 H at 1.01 Å and 1 C at 1.31 Å", "N": "1 H at 1.02 Å and 2 C at 1.34 and 1.44 Å (C–N–C 122°)"}, "lowest_mixture_of_other_formulas": [{"formula": "(NH4)2CO3·H2O", "space_group": "Pnma", "share_of_atoms": 0.531, "formation_energy_eV_per_atom": -0.855, "structure_is_from": "OQMD"}, {"formula": "C", "share_of_atoms": 0.281}, {"formula": "H2O", "space_group": "R-3", "share_of_atoms": 0.188, "formation_energy_eV_per_atom": -1.067, "structure_is_from": "the Materials Project"}], "energy_above_that_mixture_meV_per_atom": 192}, "measured": ["Measured at 294 K: a = 18.212 Å, b = 18.318 Å and c = 7.533 Å (Lv et al., Acta Crystallographica E, 2006; COD 2209883). The relaxed volume is 9.8% smaller. In the measured cell, the relaxed fractional coordinates put every atom but H within 0.11 Å of its measured place, and every H within 0.25 Å. A measured place of H is often rough, above all where it was found with X-rays, which hardly see H and put it too near the atom that it is bonded to.", "Measured: volume 9.82 Å³/atom (294 K, diffraction)."], "notes_on_the_results": {"notes": ["DFT reaches this structure both by itself and after a learned potential has taken the relaxation's first steps. No distortion of lower symmetry was looked for, except any that an order of spins or orbitals brings, so the crystal may be unstable against one.", "Its volume ends 10% smaller and its cell's c ends 9% shorter than in the measured structure from which it began. The calculation leaves out thermal and zero-point expansion.", "The strongest bonds, judged by their lengths, form separate C₅H₇O₃N groups, and the shortest contact between those is H–O at 1.58 Å. Between atoms other than H it is O–O at 2.55 Å.", "Another structure of this formula, a measured one (COD 2212621) in space group P2_1/c, made of separate C₅H₇O₃N molecules whose atoms are bonded differently, lies 110 meV per atom above the crystal.", "No moments survive from a start with parallel spins.", "The band gap is indirect, from a point near k = (1, 0.99, 0.12) to a point near k = (0, 0, 0.42). The least direct gap lies at a point near k = (0, 0, 0.26). Here k is in the reciprocal axes of the conventional cell."]}, "run_times": {"relaxation_and_ground_state": ["The learned potential PET-MAD, first guess at the structure, which DFT may not use (64 atoms): 43 s on 4 vCPUs (AMD EPYC).", "r²SCAN+rVV10 single point, 2 runs (64 atoms, 3×3×3 k-mesh, spin-polarised): 26 to 27 s each on 16 vCPUs (Intel Xeon).", "r²SCAN+rVV10 relaxation, 5 runs (64 atoms): from 17 s (24 k-points, 2 steps) to 74 s (3×3×3 k-mesh, 14 steps) on 16 vCPUs (Intel Xeon), summing to 3.0 min.", "r²SCAN+rVV10 single point with band energies, 3 runs (64 atoms, 24 k-points): from 14 s (bands at 35 k-points) to 2.0 min (bands at 30 k-points) on 16 vCPUs, summing to 2.7 min.", "Together these used 1.8 vCPU-hours."]}}